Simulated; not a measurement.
{"formula": "Ca2CrN3", "space_group": "P-1", "property": "surface energy and band edges", "of": {"face": "(0 1 0)", "termination": "Ca, with N at 0.41 Å beneath it as cut"}, "method": {"name": "r²SCAN on a slab, with HSE06 for the band edges that are marked so", "program": "dft", "known_error": "In our tests on ten faces, ionisation energies were on average 0.4 eV off in HSE06 and 0.8 in r²SCAN, and up to 1.1 and 1.7 too low (MgO), and seven faces' affinities 0.3 and 0.4 eV off on average, and up to 0.9 and 1.2; the surface energy is untested."}, "notes": ["The band edges are the crystal's own, and leave out the face's states in the gap.", "The cut breaks 24.8 Ca–N (2.42 to 2.75 Å) bonds per nm², for the two new faces together.", "The slab is bare and stoichiometric. A learned potential (PET-OMat) chose its cut and starting positions, from which r²SCAN relaxed it, with its middle held. A reconstruction may have been missed."], "caution": "Some of these results are doubtful; see the notes after them.", "structure": {"cell": {"a": 5.528, "b": 5.698, "c": 6.299, "alpha": 72.66, "beta": 67.87, "gamma": 63.8}, "sites": [["Ca", "2i", 0.0882, 0.186, 0.1749], ["Ca", "2i", 0.3435, 0.5523, 0.3011], ["Cr", "2i", 0.3546, 0.0592, 0.6885], ["N", "2i", 0.1083, 0.3659, 0.7455], ["N", "2i", 0.3094, 0.9001, 0.4921], ["N", "2i", 0.406, 0.8289, 0.9248]], "relaxed_in": "r²SCAN", "starting_structure": "a measured one from the Crystallography Open Database", "slab": {"atoms": 48, "thickness_A": 20.2, "surface_cell": {"a": 5.53, "b": 6.3, "gamma": 112.1}}}, "values": {"surface_energy_J_per_m2": 1.19, "ionisation_energy_eV": 1.73, "electron_affinity_eV": 0.71, "ionisation_energy_hse06_eV": 2.19, "electron_affinity_hse06_eV": 0.14, "gap_at_face_eV": 0.7, "empty_surface_states_below_conduction_bottom_eV": 0.31, "tensile_surface_stress_averaged_over_directions_N_per_m": 1.3, "outer_atoms_move_out_from_slab_middle_A": {"Ca": -0.21}}, "ground_state": {"method": "r²SCAN", "program": "dft", "energy_above_hull_meV_per_atom": 0, "magnetic_order": "none"}, "notes_on_the_results": {"notes": ["The ionisation energy lies outside the usual range, so it may be wrong.", "The lowest of the face's empty states lies only 1.03 eV under the vacuum level, and so may reach well outside the face.", "The remaining notes are on the crystal's structure and ground state.", "At its size, the gap in r²SCAN is typically 20 to 40% too narrow, by our tests, and can be under half the real one."]}, "run_times": {"this_property": ["The learned potential PET-OMat, first guess at the structure, which DFT may not use (12 atoms): 9 s on 4 vCPUs (AMD EPYC).", "The learned potential PET-OMat, screening and relaxations of candidate slabs, 3 runs (at most 128 atoms): from 75 s (1 face) to 13 min (17 faces) on 16 vCPUs (AMD EPYC), summing to 16 min.", "r²SCAN relaxation in a fixed cell, 6 runs (cell with vacuum): from 16 s (36 atoms, 9 k-points, 7 steps) to 45 s (60 atoms, 16 k-points, 6 steps) on 16 vCPUs (AMD EPYC), summing to 2.5 min.", "r²SCAN single point, 9 runs: from 8 s (12 atoms, 200 k-points) to 44 s (60 atoms, 25 k-points, cell with vacuum) on 16 vCPUs (AMD EPYC), summing to 3.0 min.", "r²SCAN single point, 3 runs: from 14 s (12 atoms, 80 k-points) to 34 s (24 atoms, 16 k-points, cell with vacuum) on 4 vCPUs (AMD EPYC), summing to 65 s.", "r²SCAN single point with band energies, 3 runs (cell with vacuum): from 42 s (36 atoms, 16 k-points, bands at 38 k-points) to 77 s (60 atoms, 25 k-points, bands at 29 k-points) on 16 vCPUs (AMD EPYC), summing to 2.7 min.", "r²SCAN single point with band energies, 2 runs (12 atoms, bands at 1 k-point): 11 s (48 k-points) and 16 s (100 k-points) on 4 vCPUs (AMD EPYC).", "HSE06 single point with band energies (12 atoms, 100 k-points, bands at 5 k-points): 18 s on 16 vCPUs (AMD EPYC).", "HSE06 single point, 3 runs (9 k-points, cell with vacuum): from 28 s (24 atoms) to 56 s (36 atoms) on 16 vCPUs (AMD EPYC), summing to 2.2 min.", "Together these used 7.2 vCPU-hours.", "These runs were for 3 cuts of its faces together."]}}